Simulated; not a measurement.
{"formula": "Zn3P2S8", "space_group": "P-4n2", "property": "relaxed structure and ground state", "method": {"name": "PBE", "program": "dft", "in_general": "The crystal is relaxed with density functional theory in a plane-wave PAW code, using PBE, a GGA functional, with spin. DFT starts from a learned potential's guess (PET-MAD or PET-OMat) where that lies near the starting structure, and from the starting structure too where the guess goes far. A few collinear magnetic orders are tried wherever a moment survives, and the relaxation keeps the starting symmetry unless such an order lowers it. All this is at 0 K, for perfectly ordered crystals, without zero-point energy, spin–orbit coupling, a Hubbard U or long-range dispersion forces."}, "values": {"volume_Å3_per_atom": 22.17, "density_g_per_cm3": 2.97, "formation_energy_eV_per_atom": -0.468, "band_gap_eV": 2.39, "least_direct_gap_eV": 2.39, "magnetic_order": "none"}, "structure": {"cell": {"a": 7.918, "c": 9.192}, "sites": [["Zn", "2a", 0, 0, 0], ["Zn", "4h", 0, 0.5, 0.0154], ["P", "4f", 0.242, 0.258, 0.25], ["S", "8i", 0.0239, 0.749, 0.8611], ["S", "8i", 0.0327, 0.2371, 0.376]], "relaxed_in": "PBE", "starting_structure": "a measured one from the Crystallography Open Database", "before_relaxation": {"space_group": "P-4n2", "cell": {"a": 7.823, "c": 9.053}, "sites": [["Zn", "2a", 0, 0, 0], ["Zn", "4h", 0, 0.5, 0.0191], ["P", "4f", 0.2446, 0.2554, 0.25], ["S", "8i", 0.0216, 0.747, 0.8615], ["S", "8i", 0.0325, 0.234, 0.374]]}}, "measured": ["Measured at an unlisted temperature: a = 7.823 Å and c = 9.053 Å (Jörgens et al., Zeitschrift für anorganische und allgemeine Chemie 628, 1765, 2002; COD 1531661). The relaxed volume is 4.0% larger. In the measured cell, the relaxed fractional coordinates put every atom within 0.04 Å of its measured place."], "notes_on_the_results": {"notes": ["Relaxed Zn₃P₂S₈: space group P-4n2, 26 atoms in the primitive cell, 22.17 Å³ per atom, 2.97 g/cm³", "Neighbours: Zn1 has 4 S at 2.37 Å [ZnS₄ tetrahedron, angles 107 to 115°]. Zn2 has 4 S (2 at 2.32 and 2 at 2.44 Å) [ZnS₄ tetrahedron, angles 103 to 129°]. P has 4 S (2 at 2.03 and 2 at 2.12 Å). S1 has 1 P at 2.12 Å and 2 Zn at 2.37 and 2.44 Å. S2 has 1 P at 2.03 Å and 1 Zn at 2.32 Å (P–S–Zn 105°). The shortest Zn–Zn distance is 3.96 Å.", "Formation energy: −0.468 eV per atom, from hcp Zn (space group P6_3/mmc), black P (space group Cmce; measured enthalpies usually start from red P or else from white P, which lies higher) and orthorhombic S₈ (space group Fddd).", "Magnetism: no moments survive from a start with parallel spins.", "Band gap (PBE): 2.39 eV, direct, at Γ."]}, "run_times": {"this_calculation": ["The learned potential PET-MAD, first guess at the structure, which DFT may not use (26 atoms): 10 s on 4 vCPUs (AMD EPYC).", "PBE single point, 2 runs (26 atoms): 19 s (64 k-points) and 26 s (3×3×3 k-mesh, spin-polarised) on 4 vCPUs (AMD EPYC).", "PBE relaxation (26 atoms, 3×3×3 k-mesh, 7 steps): 23 s on 4 vCPUs (AMD EPYC).", "PBE single point with band energies (26 atoms, 3×3×3 k-mesh, bands at 29 k-points): 11 s on 16 vCPUs (AMD EPYC).", "PBE single point with band energies (26 atoms, 3×3×3 k-mesh, bands at 3 k-points): 10 s on 4 vCPUs (AMD EPYC).", "Together these used 8.8 vCPU-minutes."]}}